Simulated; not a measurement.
{"formula": "Rh2CuGa", "space_group": "Fm-3m", "property": "orbital make-up of the electronic states", "method": {"name": "r²SCAN, with Löwdin's projections of the states", "program": "our DFT code", "known_error": "In our tests on 61 crystals, our DFT code and VASP agreed within 0.05 eV on a centre and 1 point on a share nine times in ten, but another choice of orbitals often changes a share by 10 to 60% of itself, and typically moves a centre by 0.1 eV, or by 0.3 for an early metal's d and 0.7 for a metal's p."}, "notes": ["Our DFT code projects the states on free atoms' orbitals, made orthogonal by Löwdin's method, and our own script averages over energy, so counts and shares are approximate.", "A shell's centre is the mean energy of the middle 80% of its filled states, over all its element's atoms, and its marks are the means around their 10% and 90% points. Its count includes its share of the bonds, so a formally empty shell has one too.", "Energies are from the Fermi level, and states are counted down to −12 eV, or −17 for Ga 4s and Ga 4p. A shell may have gaps between its marks, so its centre is a mean and needn't be a level. Weight in a distant band can pull a mark far out, and the centre too.", "Densities of states are of both spins, and are converged to about 5%, except beside narrow peaks and in dips. Those at the Fermi level are averaged over about 0.1 eV, so beside a steep edge they take in its tail.", "The rest of the states lies in shells that aren't named, such as most elements' outer s, or in no orbital, as between the atoms. Most metals' empty p shells aren't projected on, so their neighbours' counts and shares take in part of that weight."], "values": {"filled_shells": {"Rh 4d": {"electrons_per_atom": 8.4, "centre_eV": -2.31, "lower_mark_eV": -4.6, "upper_mark_eV": -0.4}, "Cu 3d": {"electrons_per_atom": 9.7, "centre_eV": -2.44, "lower_mark_eV": -4.0, "upper_mark_eV": -0.8}, "Ga 4s": {"electrons_per_atom": 1.2, "centre_eV": -7.07, "lower_mark_eV": -8.6, "upper_mark_eV": -2.2}, "Ga 4p": {"electrons_per_atom": 2.2, "centre_eV": -3.77, "lower_mark_eV": -5.9, "upper_mark_eV": -1.2}}, "states_at_the_fermi_level_per_eV_per_atom": 0.8, "mean_states_per_eV_per_atom_in_ranges_from_the_fermi_level": {"−1.5 to 0 eV": 1.52, "−0.3 to 0 eV": 1.42, "0 to 0.3 eV": 0.54, "0 to 1.5 eV": 0.28}, "shares_at_the_fermi_level_percent": {"Rh 4d": 72, "Cu 3d": 19, "Ga 4p": 5, "Ga 4s": 1, "the rest": 4}, "states_at_the_fermi_level_per_eV_per_atom_of_its_element": {"Rh 4d": 1.15, "Cu 3d": 0.6, "Ga 4s": 0.035, "Ga 4p": 0.15}}, "structure": {"cell": {"a": 5.936}, "sites": [["Rh", "8c", 0.25, 0.25, 0.25], ["Cu", "4a", 0, 0, 0], ["Ga", "4b", 0.5, 0.5, 0.5]], "relaxed_in": "r²SCAN", "starting_structure": "a calculated one from the Materials Project"}, "ground_state": {"method": "r²SCAN", "program": "our DFT code", "energy_above_hull_meV_per_atom": 18, "magnetic_order": "none"}, "notes_on_the_results": {"notes": ["Within 1.5 eV of the Fermi level the density of states, per eV and atom and averaged over about 0.1 eV, is highest (2.84) at −1.40 eV. It stays above half of that from −2.08 to −1.02 eV, which reaches beyond those 1.5 eV. Within 1.5 eV of the Fermi level it is lowest (0.15) at +0.90 eV."]}, "run_times": {"this_property": ["Our DFT code, r²SCAN single point with density of states (4 atoms, 10×10×10 k-mesh, 19×19×19 k-mesh for the density of states): 12 s on 4 vCPUs (AMD EPYC)."]}}